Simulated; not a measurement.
{"subject": "A step of wet etching: the Si–O bond of Si(CH₃)₂–O in the ring Si(CH₃)₂O(SiH₂O), attacked in water by HF with H₃O⁺, with 3 further water molecules", "context": "The cluster is a free molecule that stands for one site of a low-k organosilicate, with no lattice to hold it. The etchant is met in acidified HF. Clusters and etchants are crossed systematically, so this needn't be a workable etch, and one step's rate isn't a film's etch rate.", "cluster_smiles": "C[Si:1]1(C)O[SiH2][O:2]1", "etchant_smiles": "[FH:3].[OH3+]", "numbered_atoms": "1 is the centre, 2 leaves it, and 3 or an atom like it attacks. Protons on N, O, S and halogens are free to move, so the names are of the starting forms.", "total_charge": 1, "method": {"search": "A learned potential (OrbMol-v2), with a correction for the solvent that we fitted to DFT, searched at random for the complexes, intermediates and saddles, with protons passing directly or by way of the other molecules. It kept only paths on which the named etchant breaks the named bond, though a water may bind the centre too, and which leave the cluster's other bonds whole. So an attack by another of the molecules, on another bond or on a capping group may be faster. Most of that search ran on a quicker network that we taught to copy the potential, which then refined the lowest. All structures are closed shells, so no path by way of radicals, or of the solid's own electrons and holes, was searched.", "structures_and_vibrations": "B3LYP-D4 in PySCF, in a C-PCM continuum of water with SMD's radii (but at least 2 Å for metals), then converged the lowest candidates, followed each saddle downhill to both its ends by relaxations in short steps, and gave the vibrations, by differences of its forces. Its basis is def2-SVP on H to F, and def2-TZVP on heavier atoms without the main groups' f functions, with diffuse functions on N, chalcogens and halogens. Every structure, vibration and energy here is from DFT or beyond. ", "energies": "Final energies are single points by PySCF, in the def2-TZVPD basis with density fitting, in SMD's continuum of water at 25 °C, with SMD18's radii for Br and I and at least 2 Å for each metal. Elements past Kr have def2's scalar-relativistic core potentials, and there is no other relativity, no spin–orbit coupling and no counterpoise correction. The second continuum is C-PCM, with 1.2 times the van der Waals radii (1.32 Å for H, and at least 2.4 Å for metals) and no surface tensions. The values in a vacuum are on the same structures. There most ions with two or more negative charges don't bind their last electrons, which only the basis holds in. CCSD(T) is a composite estimate of its basis limit in a vacuum, with ωB97M-V's solvation energy added: Hartree–Fock in quadruple zeta, MP2's correlation extrapolated from triple and quadruple zeta (both by PySCF), and Psi4's DLPNO-CCSD(T) less its local MP2 in triple zeta, with its normal cut-offs, but for a tight one on pairs and looser ones on triples. The bases are jun-cc-pV(n+d)Z for H, B to F and Al to Cl, cc-pwCVnZ for the d block, and aug-cc-pwCVnZ less its highest diffuse shell for the heavier p block, with core potentials from Cu on. The d block's outer cores and the heavier p block's d shells are correlated, and other cores are frozen. On 14 small reactions of ours, the local approximation was 0.014 eV (0.6% of their mean size) from canonical CCSD(T) on average, and at most 0.04 eV (3%), and bound every complex a little too weakly.", "charges_and_bond_orders": "Charges, Wiberg's bond orders (both in intrinsic atomic orbitals) and frontier levels are ωB97M-V's in SMD. Atoms are numbered by their lines in that point's own structure, and angles are in degrees.", "free_energies": "A free energy adds to each method's energy the zero-point and thermal terms of a rigid rotor and harmonic oscillator, with Grimme's free-rotor entropy for soft modes, at 1 mol/L. Each state is the lowest arrangement that was found for it, with no symmetry number or entropy of conformers, so values are for one bond. Changes of conformer and of hydrogen bonds, the moves of protons away from an intermediate's centre or within the reactants' and products' complexes, and a metal's uptake of water are all taken to be fast.", "barriers_and_rates": "The barrier is the largest rise in free energy along the path, from the separate reactants, their complex, or any intermediate that is reached before that rise's top. B3LYP-D4, with estimated thermal terms, judges which minima off the path are so reached. But where such a minimum seemed deep enough to raise the barrier, and its way in lay within about 30 kJ/mol of that top, ωB97M-V at 25 °C settles it for all methods. Every method's barrier is along the path that is lowest by ωB97M-V, which needn't be its own lowest. Rates are Eyring's, with no tunnelling or recrossing. The continuum is that of pure water at 25 °C at every temperature, which is a rough stand-in for a hot or concentrated bath, and its own entropy is counted in the energy. Bringing molecules together costs a gas's entropy here, so a barrier from the separate reactants probably grows too fast with temperature, by roughly 15 kJ/mol in 100 K, and these rates give no reliable activation energy."}, "known_errors": "These calculations missed their check against measurements, in every method. On 31 measured rates of molecules in water, ωB97M-V's barriers are 13 kJ/mol (17%) off on average, which is over a hundredfold in rate. It orders 49 of 53 clearly different pairs of molecules' rates rightly, but its differences are about as far off as the measured ones are large. Against 19 etch rates of Si, Ge and their compounds, each taken as one site's barrier, it's 27 kJ/mol (30%) off, and orders only 16 of 21 clear pairs rightly, so it doesn't predict selectivities. Its 22 activation energies are 30 kJ/mol (51%) too low on average. No molecule tested an oxidation, fluoride's attack on Si, or any bond of Si or Ge but Si–O, and nothing tested HfO₂, ZrO₂, a low-k film or any III–V compound but AlN. For Si–O bonds, ωB97M-V's barriers are 13 kJ/mol (19%) too high on average for four methylsiloxanes with H₃O⁺ and OH⁻, but 30 (30%) too low against six etch rates of silica. In our own tests, three new searches in place of the one, with an earlier and less thorough way of following them up, moved 102 barriers by 4 kJ/mol (6%) on average, 13 of them by over 10, and by at most 26. Converging and vibrating the structures again in a triple-zeta basis on every atom moved 21 smaller cases' barriers by 1.2 kJ/mol (1.4%) on average, and by at most 4. The forces leave out the grid's response. Adding it, on a finer grid, moved 34 structures' free energies by 0.3 kJ/mol on average (0.4% of a typical barrier), and by at most 3.", "separate_reactants": {"about": "The zero of every level is the cluster alone at 1 mol/L, and the etchant together with its waters at 1 mol/L, each in the continuum. That leaves out the coming together of HF and H₃O⁺ from a dilute bath, whose free energy is +21 kJ/mol by ωB97M-V at 1 mol/L, from three waters round each.", "cluster": {"centre": "Si2", "centre's_charge": 1.71, "centre's_neighbours": [{"atoms": "Si2–O6", "group": "O(Si), which leaves", "length_ang": 1.71, "bond_order": 0.67, "charge": -1.05, "hydrogen_bonds_accepted": 0}, {"atoms": "Si2–C1", "group": "CH₃", "length_ang": 1.841, "bond_order": 0.84, "charge": -0.92, "angle_from_the_leaving_atom": 113}, {"atoms": "Si2–C3", "group": "CH₃", "length_ang": 1.841, "bond_order": 0.84, "charge": -0.92, "angle_from_the_leaving_atom": 113}, {"atoms": "Si2–O4", "group": "O(Si)", "length_ang": 1.71, "bond_order": 0.67, "charge": -1.05, "hydrogen_bonds_accepted": 0, "angle_from_the_leaving_atom": 87}], "highest_filled_eV": -10.425, "lowest_empty_eV": 1.013}, "etchant_with_its_waters": {"molecules": "HF + H₃O⁺ + 3 H₂O", "highest_filled_eV": -12.274, "imaginary_modes_counted_as_real_per_cm": ["30i"]}}, "mechanism": "associative: the centre takes a new group, and the bond breaks afterwards", "lowest_path_found": [{"point": "the reactants' complex", "molecules": "Si₂C₂H₈O₂ + HF + H₃O⁺ + 3 H₂O", "free_energy_at_25_C_kJ_per_mol": {"ωB97M-V": 26.9, "PBE0-D3(BJ)": 24.0, "r²SCAN-D4": 27.7, "LC-ωPBE-D3(BJ)": 27.8, "ωB97M-V in C-PCM": 30.3}, "energy_without_thermal_terms_by_ωB97M-V_kJ_per_mol": -37.4, "centre": "Si2", "centre's_charge": 1.71, "centre's_neighbours": [{"atoms": "Si2–O6", "group": "O(Si), which leaves", "length_ang": 1.737, "bond_order": 0.61, "charge": -0.98, "hydrogen_bonds_accepted": 2}, {"atoms": "Si2–C1", "group": "CH₃", "length_ang": 1.836, "bond_order": 0.85, "charge": -0.92, "angle_from_the_leaving_atom": 111}, {"atoms": "Si2–C3", "group": "CH₃", "length_ang": 1.836, "bond_order": 0.85, "charge": -0.92, "angle_from_the_leaving_atom": 112}, {"atoms": "Si2–O4", "group": "O(Si)", "length_ang": 1.701, "bond_order": 0.69, "charge": -1.03, "hydrogen_bonds_accepted": 0, "angle_from_the_leaving_atom": 86}]}, {"point": "saddle 1", "what": "Between the two ends of its descents, Si2–F7 forms and H20 moves from F7 to O11.", "unstable_mode_per_cm": "153i", "that_mode_mostly_changes": ["Si2–F7", "F7–H20", "O11–H20"], "free_energy_at_25_C_kJ_per_mol": {"ωB97M-V": 36.3, "PBE0-D3(BJ)": 40.0, "r²SCAN-D4": 35.2, "LC-ωPBE-D3(BJ)": 41.0, "ωB97M-V in C-PCM": 42.8}, "energy_without_thermal_terms_by_ωB97M-V_kJ_per_mol": -27.4, "centre": "Si2", "centre's_charge": 1.67, "centre's_neighbours": [{"atoms": "Si2–O6", "group": "O(Si), which leaves", "length_ang": 1.742, "bond_order": 0.63, "charge": -0.97, "hydrogen_bonds_accepted": 1}, {"atoms": "Si2–C1", "group": "CH₃", "length_ang": 1.852, "bond_order": 0.84, "charge": -0.9, "angle_from_the_leaving_atom": 117}, {"atoms": "Si2–C3", "group": "CH₃", "length_ang": 1.85, "bond_order": 0.84, "charge": -0.91, "angle_from_the_leaving_atom": 117}, {"atoms": "Si2–O4", "group": "O(Si)", "length_ang": 1.767, "bond_order": 0.58, "charge": -1.06, "hydrogen_bonds_accepted": 0, "angle_from_the_leaving_atom": 84}, {"atoms": "Si2–F7", "group": "F", "length_ang": 2.268, "bond_order": 0.17, "charge": -0.57, "hydrogen_bonds_accepted": 2, "angle_from_the_leaving_atom": 81}], "other_changing_bonds": [{"atoms": "F7–H20", "length_ang": 1.207, "bond_order": 0.35}, {"atoms": "O11–H20", "length_ang": 1.146, "bond_order": 0.48}]}, {"point": "intermediate 1", "what": "an adduct", "molecules": "Si₂C₂H₈O₂F⁻ + 2 H₃O⁺ + 2 H₂O", "free_energy_at_25_C_kJ_per_mol": {"ωB97M-V": 36.2, "PBE0-D3(BJ)": 42.0, "r²SCAN-D4": 37.9, "LC-ωPBE-D3(BJ)": 43.2, "ωB97M-V in C-PCM": 56.5}, "energy_without_thermal_terms_by_ωB97M-V_kJ_per_mol": -37.0, "centre": "Si2", "centre's_charge": 1.69, "centre's_neighbours": [{"atoms": "Si2–O6", "group": "O(Si), which leaves", "length_ang": 1.772, "bond_order": 0.6, "charge": -0.96, "hydrogen_bonds_accepted": 1}, {"atoms": "Si2–C1", "group": "CH₃", "length_ang": 1.866, "bond_order": 0.82, "charge": -0.9, "angle_from_the_leaving_atom": 121}, {"atoms": "Si2–C3", "group": "CH₃", "length_ang": 1.866, "bond_order": 0.81, "charge": -0.9, "angle_from_the_leaving_atom": 118}, {"atoms": "Si2–O4", "group": "O(Si)", "length_ang": 1.888, "bond_order": 0.46, "charge": -1.09, "hydrogen_bonds_accepted": 0, "angle_from_the_leaving_atom": 80}, {"atoms": "Si2–F7", "group": "F", "length_ang": 1.814, "bond_order": 0.4, "charge": -0.6, "hydrogen_bonds_accepted": 1, "angle_from_the_leaving_atom": 86}]}, {"point": "saddle 2", "what": "Between the two ends of its descents, H21 moves from O8 to O6.", "unstable_mode_per_cm": "467i", "that_mode_mostly_changes": ["O6–H21", "O8–H21"], "free_energy_at_25_C_kJ_per_mol": {"ωB97M-V": 30.9, "PBE0-D3(BJ)": 34.9, "r²SCAN-D4": 29.8, "LC-ωPBE-D3(BJ)": 35.1, "ωB97M-V in C-PCM": 39.6}, "energy_without_thermal_terms_by_ωB97M-V_kJ_per_mol": -29.0, "note": "By ωB97M-V, with the thermal terms, it lies under a neighbouring minimum, and so is no barrier from that side.", "centre": "Si2", "centre's_charge": 1.69, "centre's_neighbours": [{"atoms": "Si2–O6", "group": "O(Si), which leaves", "length_ang": 1.822, "bond_order": 0.53, "charge": -0.9, "hydrogen_bonds_accepted": 2}, {"atoms": "Si2–C1", "group": "CH₃", "length_ang": 1.863, "bond_order": 0.82, "charge": -0.9, "angle_from_the_leaving_atom": 119}, {"atoms": "Si2–C3", "group": "CH₃", "length_ang": 1.862, "bond_order": 0.82, "charge": -0.9, "angle_from_the_leaving_atom": 118}, {"atoms": "Si2–O4", "group": "O(Si)", "length_ang": 1.864, "bond_order": 0.47, "charge": -1.07, "hydrogen_bonds_accepted": 0, "angle_from_the_leaving_atom": 79}, {"atoms": "Si2–F7", "group": "F", "length_ang": 1.793, "bond_order": 0.42, "charge": -0.6, "hydrogen_bonds_accepted": 1, "angle_from_the_leaving_atom": 85}], "other_changing_bonds": [{"atoms": "O6–H21", "length_ang": 1.212, "bond_order": 0.41}, {"atoms": "O8–H21", "length_ang": 1.202, "bond_order": 0.42}]}, {"point": "intermediate 2", "what": "an adduct", "molecules": "Si₂C₂H₉O₂F + H₃O⁺ + 3 H₂O", "free_energy_at_25_C_kJ_per_mol": {"ωB97M-V": 23.4, "PBE0-D3(BJ)": 30.2, "r²SCAN-D4": 27.8, "LC-ωPBE-D3(BJ)": 28.1, "ωB97M-V in C-PCM": 27.5}, "energy_without_thermal_terms_by_ωB97M-V_kJ_per_mol": -37.2, "centre": "Si2", "centre's_charge": 1.7, "centre's_neighbours": [{"atoms": "Si2–O6", "group": "OH(Si), which leaves", "length_ang": 1.844, "bond_order": 0.49, "charge": -0.84, "hydrogen_bonds_accepted": 0}, {"atoms": "Si2–C1", "group": "CH₃", "length_ang": 1.859, "bond_order": 0.83, "charge": -0.9, "angle_from_the_leaving_atom": 118}, {"atoms": "Si2–C3", "group": "CH₃", "length_ang": 1.861, "bond_order": 0.83, "charge": -0.9, "angle_from_the_leaving_atom": 119}, {"atoms": "Si2–O4", "group": "O(Si)", "length_ang": 1.848, "bond_order": 0.49, "charge": -1.07, "hydrogen_bonds_accepted": 0, "angle_from_the_leaving_atom": 77}, {"atoms": "Si2–F7", "group": "F", "length_ang": 1.78, "bond_order": 0.43, "charge": -0.6, "hydrogen_bonds_accepted": 1, "angle_from_the_leaving_atom": 83}], "imaginary_modes_counted_as_real_per_cm": ["22i"]}, {"point": "saddle 3", "what": "Between the two ends of its descents, Si2–O6 breaks.", "unstable_mode_per_cm": "156i", "that_mode_mostly_changes": ["Si2–O6"], "free_energy_at_25_C_kJ_per_mol": {"ωB97M-V": 32.0, "PBE0-D3(BJ)": 39.9, "r²SCAN-D4": 37.8, "LC-ωPBE-D3(BJ)": 39.0, "ωB97M-V in C-PCM": 35.5}, "energy_without_thermal_terms_by_ωB97M-V_kJ_per_mol": -34.8, "centre": "Si2", "centre's_charge": 1.71, "centre's_neighbours": [{"atoms": "Si2–O6", "group": "OH(Si), which leaves", "length_ang": 2.046, "bond_order": 0.35, "charge": -0.84, "hydrogen_bonds_accepted": 0}, {"atoms": "Si2–C1", "group": "CH₃", "length_ang": 1.866, "bond_order": 0.82, "charge": -0.9, "angle_from_the_leaving_atom": 133}, {"atoms": "Si2–C3", "group": "CH₃", "length_ang": 1.856, "bond_order": 0.82, "charge": -0.91, "angle_from_the_leaving_atom": 108}, {"atoms": "Si2–O4", "group": "O(Si)", "length_ang": 1.783, "bond_order": 0.56, "charge": -1.05, "hydrogen_bonds_accepted": 0, "angle_from_the_leaving_atom": 74}, {"atoms": "Si2–F7", "group": "F", "length_ang": 1.722, "bond_order": 0.49, "charge": -0.6, "hydrogen_bonds_accepted": 1, "angle_from_the_leaving_atom": 79}]}, {"point": "the products' complex", "molecules": "Si₂C₂H₉O₂F + H₃O⁺ + 3 H₂O", "free_energy_at_25_C_kJ_per_mol": {"ωB97M-V": -99.5, "PBE0-D3(BJ)": -95.2, "r²SCAN-D4": -97.7, "LC-ωPBE-D3(BJ)": -93.6, "ωB97M-V in C-PCM": -103.5}, "energy_without_thermal_terms_by_ωB97M-V_kJ_per_mol": -161.2, "centre": "Si2", "centre's_charge": 1.78, "centre's_neighbours": [{"atoms": "Si2–O6", "group": "OH(Si), which leaves", "length_ang": 3.733, "bond_order": 0, "charge": -0.88, "hydrogen_bonds_accepted": 1}, {"atoms": "Si2–C1", "group": "CH₃", "length_ang": 1.844, "bond_order": 0.83, "charge": -0.93}, {"atoms": "Si2–C3", "group": "CH₃", "length_ang": 1.841, "bond_order": 0.84, "charge": -0.93}, {"atoms": "Si2–O4", "group": "O(Si)", "length_ang": 1.638, "bond_order": 0.74, "charge": -1.01, "hydrogen_bonds_accepted": 0}, {"atoms": "Si2–F7", "group": "F", "length_ang": 1.65, "bond_order": 0.59, "charge": -0.57, "hydrogen_bonds_accepted": 1}], "imaginary_modes_counted_as_real_per_cm": ["8i"]}], "barrier": {"at_25_C_kJ_per_mol": {"ωB97M-V": 36.3, "PBE0-D3(BJ)": 42.0, "r²SCAN-D4": 37.9, "LC-ωPBE-D3(BJ)": 43.2, "ωB97M-V in C-PCM": 56.5}, "range_over_the_methods_kJ_per_mol": 20.2, "that_range_as_percent_of_ωB97M-V's_barrier": 56, "by_ωB97M-V_it_runs": "from the separate reactants to saddle 1", "its_parts_by_ωB97M-V_kJ_per_mol": {"energy_in_a_vacuum": -45.1, "the_continuum": 17.7, "zero_point_energy": 10.4, "thermal_enthalpy": 0.3, "minus_T_times_entropy": 52.9}, "the_same_rise_by_the_structures'_B3LYP-D4_kJ_per_mol": 35.9}, "rates": [{"celsius": 25, "barrier_by_ωB97M-V_kJ_per_mol": 36.3, "log10_of_the_rate_per_second_with_1_mol_per_L_of_etchant_with_its_parts_together": {"ωB97M-V": 6.4, "PBE0-D3(BJ)": 5.4, "r²SCAN-D4": 6.2, "LC-ωPBE-D3(BJ)": 5.2, "ωB97M-V in C-PCM": 2.9}}, {"celsius": 80, "barrier_by_ωB97M-V_kJ_per_mol": 46.7, "log10_of_the_rate_per_second_with_1_mol_per_L_of_etchant_with_its_parts_together": {"ωB97M-V": 6.0, "PBE0-D3(BJ)": 5.2, "r²SCAN-D4": 5.8, "LC-ωPBE-D3(BJ)": 5.0, "ωB97M-V in C-PCM": 3.0}}], "another_path": {"mechanism": "direct: no adduct of the new group was found to lie on the path", "points": ["the reactants' complex", {"point": "saddle 4", "what": "Between the two ends of its descents, Si2–F7 forms, Si2–O6 breaks, H20 moves from F7 to O8, H21 moves from O11 to O6 and H22 moves from O8 to O10.", "unstable_mode_per_cm": "109i", "that_mode_mostly_changes": ["Si2–F7", "O8–H20"], "free_energy_at_25_C_kJ_per_mol": {"ωB97M-V": 41.1, "PBE0-D3(BJ)": 43.5, "r²SCAN-D4": 42.3, "LC-ωPBE-D3(BJ)": 42.9, "ωB97M-V in C-PCM": 41.5}, "energy_without_thermal_terms_by_ωB97M-V_kJ_per_mol": -10.8, "centre": "Si2", "centre's_charge": 1.67, "centre's_neighbours": [{"atoms": "Si2–O6", "group": "O(Si), which leaves", "length_ang": 1.793, "bond_order": 0.53, "charge": -0.98, "hydrogen_bonds_accepted": 1}, {"atoms": "Si2–C1", "group": "CH₃", "length_ang": 1.845, "bond_order": 0.85, "charge": -0.9, "angle_from_the_leaving_atom": 102}, {"atoms": "Si2–C3", "group": "CH₃", "length_ang": 1.846, "bond_order": 0.85, "charge": -0.9, "angle_from_the_leaving_atom": 104}, {"atoms": "Si2–O4", "group": "O(Si)", "length_ang": 1.716, "bond_order": 0.67, "charge": -1.0, "hydrogen_bonds_accepted": 1, "angle_from_the_leaving_atom": 83}, {"atoms": "Si2–F7", "group": "FH", "length_ang": 2.345, "bond_order": 0.15, "charge": -0.55, "hydrogen_bonds_accepted": 0, "angle_from_the_leaving_atom": 164}], "other_changing_bonds": [{"atoms": "O6–H21", "length_ang": 1.43, "bond_order": 0.23}, {"atoms": "F7–H20", "length_ang": 1.065, "bond_order": 0.49}, {"atoms": "O8–H20", "length_ang": 1.309, "bond_order": 0.33}, {"atoms": "O11–H21", "length_ang": 1.055, "bond_order": 0.59}], "other_imaginary_modes_counted_as_real_per_cm": ["44i"]}, "the products' complex"], "barrier_at_25_C_kJ_per_mol": {"ωB97M-V": 41.1, "PBE0-D3(BJ)": 43.5, "r²SCAN-D4": 42.3, "LC-ωPBE-D3(BJ)": 42.9, "ωB97M-V in C-PCM": 41.5}}, "net_reaction": {"about": "That bond's reaction with the neutral reagent, between separate molecules in the continuum with no explicit water, each at 1 mol/L but for water, which is pure. Against eight measured equilibria, ωB97M-V's net reactions are 28 kJ/mol (109%) too favourable for the four in which HF replaces a borate's OH, and 6 (47%) off on average for the rest. Against the NBS tables (Wagman et al., J. Phys. Chem. Ref. Data 11, Suppl. 2, 1982), ωB97M-V in SMD hydrates a lone HF 14 kJ/mol (43%) too weakly, and a water 4 kJ/mol (16%) too strongly, which by itself makes the side with HF too high.", "smiles": "C[Si]1(C)O[SiH2]O1 + F >> C[Si](C)(F)O[SiH2]O", "free_energy_at_25_C_kJ_per_mol": {"ωB97M-V": -118.5, "PBE0-D3(BJ)": -115.9, "r²SCAN-D4": -124.0, "LC-ωPBE-D3(BJ)": -116.0, "CCSD(T)": -119.0, "ωB97M-V in C-PCM": -120.4}, "energy_without_thermal_terms_by_ωB97M-V_kJ_per_mol": -152.6}, "other_saddles_or_held_points": {"about": "These are the structures' own B3LYP-D4 energies, with no thermal terms, above the reactants' complex. None is on the paths above.", "list": [{"between": ["the reactants' complex", "intermediate 2"], "is_a_saddle": true, "energy_kJ_per_mol": 33.6, "changing_bonds_ang": ["Si–F 2.19", "O–H 1.42", "F–H 1.13", "O–H 1.22", "O–H 1.06"]}, {"between": ["the products' complex", "intermediate 1"], "is_a_saddle": true, "energy_kJ_per_mol": 34.6, "changing_bonds_ang": ["Si–O 2.39"]}]}, "starts_in_the_search": 8972, "series": ["Si(CH₃)₂ in a ring of O and SiH₂, in which what changes is the ring's size", "Si(CH₃)₂–O in the ring Si(CH₃)₂O(SiH₂O) with each etchant"], "structures_ang": {"the separate cluster": ["C 1.125 1.168 1.048", "Si 0.122 0.085 -0.052", "C 0.651 0.072 -1.816", "O -1.561 0.318 0.138", "Si -1.759 -1.229 0.760", "O -0.108 -1.485 0.586", "H 0.759 1.131 2.085", "H 1.082 2.212 0.694", "H 2.181 0.851 1.033", "H 0.601 1.091 -2.234", "H 1.694 -0.275 -1.897", "H 0.010 -0.589 -2.418", "H -2.584 -2.106 -0.092", "H -2.213 -1.246 2.164"], "the reactants' complex": ["C -1.947 -1.128 -1.717", "Si -1.317 0.578 -1.471", "C -2.324 1.668 -0.389", "O -0.804 1.333 -2.907", "Si 0.807 1.338 -2.455", "O 0.356 0.578 -1.002", "F -0.366 -2.539 1.475", "O 1.076 1.072 1.488", "O 3.139 -0.530 1.697", "O -0.739 -0.163 2.730", "O 1.390 -1.863 -0.023", "H -1.265 -1.716 -2.350", "H -2.941 -1.101 -2.194", "H -2.052 -1.633 -0.743", "H -3.329 1.805 -0.820", "H -2.441 1.205 0.605", "H -1.851 2.654 -0.269", "H 1.365 2.683 -2.237", "H 1.666 0.487 -3.294", "H 0.387 -2.262 0.822", "H 1.914 0.522 1.626", "H 0.833 0.961 0.518", "H 0.312 0.595 2.025", "H 3.997 -0.199 1.385", "H 3.305 -0.902 2.579", "H -1.618 0.200 2.536", "H -0.726 -1.060 2.323", "H 2.116 -1.520 0.548", "H 1.057 -1.064 -0.488"], "saddle 1": ["C 2.552 -0.596 0.993", "Si 1.682 0.012 -0.525", "C 1.940 1.739 -1.139", "O 2.358 -0.994 -1.811", "Si 0.916 -1.708 -2.167", "O 0.190 -0.774 -0.961", "F 0.292 1.004 0.968", "O -2.210 0.058 -0.866", "O -3.105 -1.115 1.327", "O -1.677 2.435 -0.127", "O -0.783 -0.474 2.450", "H 2.618 0.175 1.773", "H 3.569 -0.925 0.727", "H 2.016 -1.465 1.410", "H 1.916 2.481 -0.330", "H 1.158 1.996 -1.872", "H 2.913 1.799 -1.652", "H 0.849 -3.154 -1.879", "H 0.378 -1.405 -3.509", "H -0.258 0.237 1.720", "H -2.106 1.058 -0.630", "H -2.639 -0.388 -0.074", "H -1.244 -0.299 -0.908", "H -3.887 -0.726 1.755", "H -3.298 -2.064 1.239", "H -0.851 2.117 0.308", "H -1.388 3.016 -0.848", "H -0.238 -1.273 2.562", "H -1.663 -0.766 2.065"], "intermediate 1": ["C -1.258 -3.127 0.213", "Si -1.214 -1.267 0.066", "C -1.848 -0.383 -1.450", "O -2.795 -1.014 1.066", "Si -2.063 -0.119 2.205", "O -0.592 -0.273 1.394", "F 0.496 -1.312 -0.537", "O 1.894 0.397 -1.680", "O 3.457 0.746 0.403", "O 1.047 1.582 1.200", "O 0.453 2.537 -1.224", "H -0.879 -3.425 1.206", "H -0.636 -3.623 -0.547", "H -2.291 -3.499 0.132", "H -1.948 0.694 -1.229", "H -2.853 -0.752 -1.708", "H -1.191 -0.495 -2.325", "H -2.009 -0.711 3.561", "H -2.478 1.301 2.296", "H 0.391 0.748 1.290", "H 2.628 0.528 -1.000", "H 1.351 1.249 -1.652", "H 1.293 -0.322 -1.266", "H 3.834 -0.063 0.788", "H 4.174 1.401 0.404", "H 0.775 2.059 0.362", "H 1.978 1.252 1.032", "H -0.480 2.480 -1.491", "H 0.763 3.412 -1.510"], "saddle 2": ["C 2.694 -1.610 0.180", "Si 1.635 -0.108 0.484", "C 1.636 0.832 2.091", "O 2.769 1.070 -0.410", "Si 1.738 1.472 -1.592", "O 0.551 0.496 -0.849", "F 0.223 -1.106 0.955", "O -1.198 -0.718 -1.982", "O -2.084 -0.199 1.466", "O -3.364 -1.348 -0.496", "O -1.617 2.100 0.488", "H 2.441 -2.444 0.850", "H 2.547 -1.953 -0.859", "H 3.761 -1.362 0.294", "H 1.324 0.204 2.939", "H 2.632 1.252 2.299", "H 0.929 1.676 2.020", "H 1.304 2.884 -1.634", "H 2.049 0.976 -2.949", "H -1.991 -0.970 -1.431", "H -0.343 -0.132 -1.373", "H -0.908 1.810 -0.117", "H -0.830 -1.544 -2.339", "H -2.672 -0.666 0.790", "H -1.163 -0.599 1.335", "H -4.194 -0.935 -0.791", "H -3.559 -2.296 -0.405", "H -2.322 2.441 -0.086", "H -1.984 0.774 1.122"], "intermediate 2": ["C 2.864 -1.573 0.269", "Si 1.668 -0.159 0.436", "C 1.493 0.842 1.995", "O 2.718 1.083 -0.443", "Si 1.754 1.391 -1.706", "O 0.635 0.292 -1.024", "F 0.294 -1.222 0.824", "O -1.342 -0.794 -2.096", "O -2.003 -0.247 1.355", "O -3.513 -1.350 -0.447", "O -1.829 2.182 0.613", "H 2.637 -2.392 0.968", "H 2.812 -1.977 -0.756", "H 3.895 -1.228 0.435", "H 1.105 0.247 2.836", "H 2.462 1.281 2.277", "H 0.795 1.677 1.817", "H 1.176 2.746 -1.783", "H 2.209 0.920 -3.029", "H -2.118 -1.027 -1.534", "H -0.216 -0.188 -1.417", "H -1.231 2.687 1.189", "H -1.076 -1.619 -2.532", "H -2.651 -0.688 0.710", "H -1.103 -0.664 1.185", "H -4.346 -0.893 -0.653", "H -3.753 -2.280 -0.298", "H -1.410 2.206 -0.264", "H -1.927 0.746 1.074"], "saddle 3": ["C 1.533 0.909 -1.707", "Si -0.120 1.322 -0.947", "C -0.795 3.043 -1.107", "O -1.094 0.469 -2.173", "Si -2.183 -0.395 -1.325", "O -1.489 0.207 0.087", "F 0.514 1.447 0.649", "O -1.278 -0.875 2.485", "O 0.979 -2.057 1.763", "O 2.538 -0.062 1.611", "O 0.743 -2.948 -0.637", "H 1.802 -0.137 -1.482", "H 1.492 1.011 -2.802", "H 2.334 1.551 -1.309", "H -0.916 3.309 -2.168", "H -0.132 3.781 -0.628", "H -1.786 3.114 -0.628", "H -2.056 -1.862 -1.425", "H -3.585 0.040 -1.476", "H -0.150 -3.272 -0.841", "H -1.445 -0.152 1.022", "H -1.171 -0.262 3.232", "H -2.020 -1.455 2.726", "H 1.655 -1.269 1.729", "H 0.855 -2.402 0.805", "H 1.903 0.618 1.295", "H 2.849 0.248 2.477", "H 0.916 -2.255 -1.296", "H 0.105 -1.667 2.069"], "the products' complex": ["C -1.236 0.319 -1.178", "Si 0.421 0.696 -1.891", "C 0.449 1.733 -3.412", "O 1.431 1.327 -0.766", "Si 1.989 1.385 0.771", "O 1.031 0.499 1.786", "F 1.092 -0.758 -2.293", "O -2.050 -1.589 2.078", "O -1.538 1.132 2.227", "O 0.425 -2.041 1.682", "O 0.780 -3.018 -0.658", "H -1.149 -0.383 -0.335", "H -1.710 1.244 -0.810", "H -1.895 -0.127 -1.940", "H -0.154 1.269 -4.208", "H 1.479 1.863 -3.781", "H 0.029 2.730 -3.197", "H 3.324 0.763 0.834", "H 1.998 2.801 1.193", "H -1.936 1.637 1.497", "H -2.009 -0.610 2.193", "H 0.962 -2.304 -1.298", "H -2.395 -1.940 2.914", "H 0.578 -2.427 0.740", "H -1.756 1.629 3.032", "H -0.592 -1.947 1.844", "H 0.775 -1.093 1.698", "H 1.551 -3.606 -0.699", "H 0.105 0.816 1.978"], "saddle 4": ["C 0.727 -0.288 -2.095", "Si -0.075 -0.185 -0.436", "C 0.916 -0.483 1.093", "O -1.773 -0.407 -0.323", "Si -2.142 1.228 -0.254", "O -0.508 1.552 -0.330", "F -0.142 -2.522 -0.626", "O -0.963 -3.726 1.246", "O 3.350 2.279 -0.372", "O -3.013 -2.095 1.497", "O 1.098 3.434 -0.545", "H -0.030 -0.196 -2.890", "H 1.283 -1.223 -2.240", "H 1.424 0.561 -2.195", "H 0.253 -0.574 1.967", "H 1.576 0.385 1.257", "H 1.534 -1.388 1.022", "H -2.774 1.620 1.019", "H -2.898 1.710 -1.424", "H -0.481 -3.071 0.221", "H 0.374 2.669 -0.469", "H -1.767 -3.179 1.499", "H -0.347 -3.669 1.995", "H 3.215 1.317 -0.349", "H 3.809 2.491 0.457", "H -3.084 -1.597 2.326", "H -2.618 -1.465 0.851", "H 1.024 3.839 -1.428", "H 2.031 2.981 -0.476"]}, "run_times": ["search by a learned potential (OrbMol-v2) plus a model of solvation (29 atoms): 911 s on 32 vCPUs (Intel Xeon).", "convergence of saddles, with the descents to their ends, by B3LYP-D4 in C-PCM water, in PySCF, 6 runs (29 atoms): 546 to 1,002 s each on 8 vCPUs (AMD EPYC, Intel Xeon).", "relaxation of the lowest candidates by B3LYP-D4 in C-PCM water, in PySCF, 4 runs (29 atoms): 405 to 511 s each on 8 vCPUs (AMD EPYC, Intel Xeon).", "vibrations by B3LYP-D4 in C-PCM water, in PySCF, 9 runs (16 to 29 atoms): 185 to 1,355 s each on 16 vCPUs (AMD EPYC, Intel Xeon).", "def2-TZVPD single points in PySCF, in four functionals in SMD water, and in ωB97M-V also in C-PCM and a vacuum, 15 runs (2 to 29 atoms): 11 to 1,471 s each on 4 vCPUs (AMD EPYC).", "search by a learned potential (OrbMol-v2) plus a model of solvation, 3 runs (14 to 16 atoms): 17 to 392 s each on 16 vCPUs (AMD EPYC, Intel Xeon).", "relaxation of the lowest candidates by B3LYP-D4 in C-PCM water, in PySCF, 4 runs (2 to 16 atoms): 12 to 256 s each on 4 vCPUs (AMD EPYC, Intel Xeon).", "vibrations by B3LYP-D4 in C-PCM water, in PySCF, 3 runs (2 to 15 atoms): 7 to 333 s each on 4 vCPUs (AMD EPYC).", "search by a learned potential (OrbMol-v2) plus a model of solvation (2 atoms): 11 s on 4 vCPUs (AMD EPYC)."]}